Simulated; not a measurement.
{"formula": "CeNi2Sn2", "space_group": "P4/nmm", "property": "magnetic ground state among collinear orders", "method": {"name": "r²SCAN", "program": "dft", "known_error": "On compounds of Ce, Yb and the actinides in our tests, it told rightly whether a magnet has a net moment or is an antiferromagnet in 29 of 41, and gave moments to 30 of 43 that have no magnetic order."}, "notes": ["The moments are spins alone, and a site's is that within a sphere whose radius is about 0.4 of its atom's shortest bond.", "The values with spin–orbit coupling rest on a further run, with no atom moved and the spins started along c. All the others leave it out. A small change in Ce's spin doesn't show that the coupling matters little.", "r²SCAN leaves the 4f electron of trivalent Ce at the Fermi level, which can make an insulator a metal. A partly filled 4f shell has several states in r²SCAN, and a calculation can end in one that is up to 0.1 eV per atom above the lowest.", "r²SCAN can give a metal moments that are too large, or that the real one lacks, and can choose the wrong order.", "The moment on Ce is the spin alone, without the orbital moment, which opposes the spin and is usually larger."], "caution": "Some of these results are doubtful; see the notes after them.", "values": {"magnetic_order": "antiferromagnetic", "kind_of_order_is_decided_in_this_method": true, "net_moment_μB_per_formula_unit": 0.0, "site_moments_μB": {"Ce": [0.96, -0.96]}, "with_spin_orbit": {"sizes_of_spin_moments_μB": {"Ce": 0.94}}, "without_it_on_the_same_k_points": {"sizes_of_spin_moments_μB": {"Ce": 0.95}}, "list_of_orders": [{"order": "the ground state's order (spins opposed in all of the Ce–Ce pairs at 4.45 Å, half at 5.74 Å and half at 6.12 Å)", "energy_meV_per_magnetic_atom": -9.8}, {"order": "spins opposed in half of the Ce–Ce pairs at 4.45 Å, half at 5.74 Å and half at 6.12 Å", "energy_meV_per_magnetic_atom": -4.2}, {"order": "spins opposed in none of the Ce–Ce pairs at 4.45 Å, all at 5.74 Å and all at 6.12 Å", "energy_meV_per_magnetic_atom": -3.9}, {"order": "spins opposed in none of the Ce–Ce pairs at 4.45 Å, all at 5.74 Å and none at 6.12 Å", "energy_meV_per_magnetic_atom": -1.9}, {"order": "parallel spins", "energy_meV_per_magnetic_atom": 0}]}, "structure": {"origin_choice": 2, "cell": {"a": 4.446, "c": 10.051}, "sites": [["Ce", "2c", 0.25, 0.25, 0.239], ["Ni", "2a", 0.75, 0.25, 0], ["Ni", "2c", 0.25, 0.25, 0.6267], ["Sn", "2b", 0.75, 0.25, 0.5], ["Sn", "2c", 0.25, 0.25, 0.8756]], "relaxed_in": "r²SCAN", "starting_structure": "a calculated one from the Materials Project"}, "ground_state": {"method": "r²SCAN", "program": "dft", "energy_above_hull_meV_per_atom": 0}, "notes_on_the_results": {"notes": ["By their coarse meshes of k-points, the list's energies can be several meV off.", "Spins are opposed in all of the Ce–Ce pairs at 4.45 Å and in half at 5.74 Å. The spins form alternating (110) layers, 3.1 Å apart.", "This is the lowest state found from seven collinear starts. The list's distances and energies, per Ce, are from rougher runs with fewer k-points, on the structure relaxed from parallel spins. With the full k-points, and relaxed only where that promised a gain, this state lies 8.7 meV per Ce below parallel spins. Relaxing this order promised next to no gain, so its structure is the one to which the parallel start relaxed. The list leaves out further states, from −0.2 up."]}}